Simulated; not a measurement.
{"formula": "LuYN2", "space_group": "R-3m", "property": "relaxed structure and formation energy", "method": {"name": "r²SCAN", "program": "dft", "known_error": "On compounds other than oxides and halides in our tests, it missed measured formation enthalpies by 0.06 eV per atom and volumes by 1.6% on average. Its competing phases and elements may have used any of our builds. Put on one zero, their energies agreed within 0.13 meV per atom in nine of ten, but about one magnetic run in fifty ended in another state."}, "notes": ["A learned potential took the relaxation's first steps, and DFT finished it. No distortion of lower symmetry was looked for, except any that an order of spins or orbitals brings, so the crystal may be unstable against one.", "The hull is built from a list of measured and predicted phases of these elements, in the same method. Most of those were relaxed by a learned potential and then loosely by DFT, which in a few left the potential's cell as it was.", "In our tests the cohesive energies of 22 transition metals missed by 0.4 eV per atom on average, and a compound carries its elements' errors in proportion.", "The formation energy is relative to hcp Lu (ferromagnetic in r²SCAN, unlike the real metal; the moments lower that metal by about 25 meV per Lu atom), hcp Y (ferromagnetic in r²SCAN, unlike the real metal; the moments lower that metal by about 40 meV per Y atom) and N₂ molecules.", "Our list of phases has no other structure of this formula, so none was compared."], "caution": "Some of these results are doubtful; see the notes after them.", "values": {"formation_energy_eV_per_atom": -2.005, "energy_above_hull_meV_per_atom": 8, "cohesive_energy_eV_per_atom": 6.51, "band_gap_eV": 0.39, "gap_is_direct": false, "least_direct_gap_eV": 0.94, "density_g_per_cm3": 8.68, "volume_Å3_per_atom": 13.97, "magnetic_order": "none", "dimensions_of_bonding": 3, "is_polar": false, "nearest_neighbours_Å": {"Lu–N": 2.39, "Y–N": 2.43}, "neighbours": {"Lu": "6 N at 2.39 Å, 6 Lu at 3.41 Å and 6 Y at 3.41 Å [LuN₆ octahedron]", "Y": "6 N at 2.43 Å, 6 Y at 3.41 Å and 6 Lu at 3.41 Å [YN₆ octahedron]", "N": "3 Lu at 2.39 Å and 3 Y at 2.43 Å"}, "lowest_mixture_of_other_formulas": [{"formula": "LuN", "space_group": "Fm-3m", "share_of_atoms": 0.5, "formation_energy_eV_per_atom": -2.068, "structure_is_from": "the Materials Project"}, {"formula": "YN", "space_group": "Fm-3m", "share_of_atoms": 0.5, "formation_energy_eV_per_atom": -1.959, "structure_is_from": "the Materials Project"}], "energy_above_that_mixture_meV_per_atom": 8}, "structure": {"cell": {"a": 3.405, "c": 16.688}, "sites": [["Lu", "3a", 0, 0, 0], ["Y", "3b", 0, 0, 0.5], ["N", "6c", 0, 0, 0.2521]], "relaxed_in": "r²SCAN", "before_relaxation": {"source": "a calculated one from the Alexandria database", "space_group": "R-3m", "cell": {"a": 3.421, "c": 16.765}, "sites": [["Lu", "3a", 0, 0, 0], ["Y", "3b", 0, 0, 0.5], ["N", "6c", 0, 0, 0.2525]]}}, "notes_on_the_results": {"notes": ["With a gap as narrow as this crystal's, r²SCAN can put the wrong valley lowest, as it does in Ge.", "Through its 6 N, Lu shares edges with 6 Lu and 6 Y, and corners with 6 Y. Through its 6 N, Y shares edges with 6 Lu and 6 Y, and corners with 6 Lu.", "No moments survive from a start with parallel spins.", "The band gap is indirect, from Γ to the zone-boundary point k = (0, 0.5, 1). The least direct gap lies at the zone-boundary point k = (0, 0.5, 1). Here k is in the reciprocal axes of the conventional cell.", "In r²SCAN, a gap as narrow as this crystal's is often half the real one, or less."]}, "run_times": {"relaxation_and_ground_state": ["The learned potential PET-MAD, first guess at the structure, which DFT may not use (4 atoms): 12 s on 4 vCPUs (AMD EPYC).", "r²SCAN single point, 4 runs (4 atoms): from 5 s (256 k-points, light settings) to 12 s (196 k-points, spin-polarised) on 4 vCPUs (Intel Xeon), summing to 30 s.", "r²SCAN relaxation (4 atoms, 432 k-points, 5 steps): 5 s on 4 vCPUs (Intel Xeon).", "r²SCAN single point with band energies, 2 runs (4 atoms, 500 k-points): 6 s (bands at 8 k-points) and 8 s (bands at 213 k-points) on 4 vCPUs (Intel Xeon).", "Together these used 4.1 vCPU-minutes."]}}